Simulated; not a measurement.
{"formula": "C10H18O4Sn2", "space_group": "P-1", "property": "surface energy and band edges", "of": {"face": "(0 1 -1)", "termination": "H, with 2 H (out of 3 H) at 0.81 Å, C at 0.94 Å, half a plane of H at 1.36 Å, Sn at 1.58 Å, HC at 1.73 Å, H (out of 3 H) at 2.02 Å, C at 2.22 Å, H at 2.53 Å, 2 H at 2.69 Å and H at 2.93 Å beneath it as cut"}, "method": {"name": "r²SCAN+rVV10 on a slab, with HSE06 for the band edges that are marked so", "program": "dft", "known_error": "In our tests on ten faces, ionisation energies were on average 0.4 eV off in HSE06 and 0.8 in r²SCAN, and up to 1.1 and 1.7 too low (MgO), and seven faces' affinities 0.3 and 0.4 eV off on average, and up to 0.9 and 1.2; the surface energy is untested."}, "notes": ["The band edges are the crystal's own, and leave out the face's states in the gap.", "Layers, chains or molecules can stay where the learned potential left them, with forces under the limit, so the outer atoms' moves are unsure.", "The cut isn't flat, but goes round some atoms.", "The cut breaks 2.4 Sn–O (2.31 Å) bonds per nm², for the two new faces together.", "The slab is bare and stoichiometric. A learned potential (PET-OMat) chose its cut and starting positions, from which r²SCAN+rVV10 relaxed it, with its middle held. A reconstruction may have been missed.", "The values leave out spin–orbit coupling.", "The remaining notes are on the crystal's structure and ground state.", "The gap in r²SCAN+rVV10 is typically 20 to 30% too narrow, by our tests."], "caution": "Some of these results are doubtful; see the notes after them.", "values": {"surface_energy_J_per_m2": 0.23, "ionisation_energy_eV": 4.61, "electron_affinity_eV": 1.3, "ionisation_energy_hse06_eV": 5.37, "electron_affinity_hse06_eV": 0.9, "gap_at_face_eV": 2.45, "filled_surface_states_above_valence_top_eV": 0.4, "empty_surface_states_below_conduction_bottom_eV": 0.46, "tensile_surface_stress_averaged_over_directions_N_per_m": 0.2, "outer_atoms_move_out_from_slab_middle_A": {"H": 0.35}}, "structure": {"cell": {"a": 6.52, "b": 10.048, "c": 10.996, "alpha": 105.17, "beta": 102.02, "gamma": 90.57}, "sites": [["Sn", "2i", 0.0693, 0.2432, 0.2646], ["Sn", "2i", 0.4358, 0.2569, 0.7883], ["H", "2i", 0.0771, -0.0286, 0.156], ["H", "2i", 0.0533, 0.3545, 0.7195], ["H", "2i", 0.1746, 0.0647, 0.0603], ["H", "2i", 0.1841, 0.4968, 0.4266], ["H", "2i", 0.2054, 0.8192, 0.2887], ["H", "2i", 0.2351, 0.4094, 0.6396], ["H", "2i", 0.2523, 0.7526, 0.6163], ["H", "2i", 0.244, 0.4939, 0.8046], ["H", "2i", 0.3273, 0.471, 0.3017], ["H", "2i", 0.339, 0.0476, 0.2058], ["H", "2i", 0.3344, 0.8536, 0.7787], ["H", "2i", 0.3275, 0.6703, 0.7421], ["H", "2i", 0.3881, 0.2756, 0.0309], ["H", "2i", 0.3784, 0.7642, 0.4121], ["H", "2i", 0.4024, 0.3922, 0.4307], ["H", "2i", 0.3632, 0.7866, 0.9887], ["H", "2i", 0.4052, 0.0999, 0.9466], ["H", "2i", 0.418, 0.9326, 0.393], ["C", "2i", 0.0106, 0.5858, 0.9649], ["C", "2i", 0.0737, 0.0779, 0.4753], ["C", "2i", 0.0899, 0.033, 0.593], ["C", "2i", 0.1504, 0.5262, 0.0571], ["C", "2i", 0.1787, 0.0592, 0.1582], ["C", "2i", 0.2138, 0.3953, 0.7313], ["C", "2i", 0.2707, 0.4234, 0.3678], ["C", "2i", 0.2507, 0.7577, 0.7165], ["C", "2i", 0.3673, 0.8251, 0.3424], ["C", "2i", 0.4703, 0.2056, 0.9666], ["O", "2i", 0.0262, 0.6898, 0.924], ["O", "2i", 0.1662, 0.1728, 0.4488], ["O", "2i", 0.196, 0.0721, 0.7065], ["O", "2i", 0.3323, 0.5529, 0.1261]], "relaxed_in": "r²SCAN+rVV10", "starting_structure": "a calculated one from the Materials Cloud three-dimensional crystals database, as copied in the data set Massive Atomic Diversity", "slab": {"atoms": 204, "thickness_A": 24.8, "surface_cell": {"a": 6.52, "b": 13.24, "gamma": 108.2}}}, "ground_state": {"method": "r²SCAN+rVV10", "program": "dft", "energy_above_hull_meV_per_atom": 236, "magnetic_order": "none"}, "notes_on_the_results": {"notes": ["The gap at the face isn't converged with thickness: a thinner slab's is at most 1.87 eV.", "The remaining notes are on the crystal's structure and ground state.", "The crystal's relaxation moved far from the starting structure."]}, "run_times": {"this_property": ["The learned potential PET-OMat, first guess at the structure, which DFT may not use (68 atoms): 43 s on 4 vCPUs (AMD EPYC).", "The learned potential PET-OMat, screening and relaxations of candidate slabs, 6 runs: from 10 s (at most 128 atoms) to 21 min (at most 200 atoms, 7 faces) on 16 vCPUs (AMD EPYC), summing to 46 min.", "r²SCAN+rVV10 relaxation in a fixed cell, 6 runs (cell with vacuum): from 1.9 min (136 atoms, 6 k-points, 12 steps) to 5.5 min (136 atoms, 3 k-points, 22 steps) on 16 vCPUs (Intel Xeon), summing to 22 min.", "r²SCAN+rVV10 single point, 12 runs: from 13 s (68 atoms, 16 k-points) to 1.7 min (204 atoms, 8 k-points, cell with vacuum) on 16 vCPUs, summing to 9.8 min.", "r²SCAN+rVV10 single point with band energies, 5 runs: from 11 s (68 atoms, 12 k-points, bands at 1 k-point) to 3.5 min (204 atoms, 8 k-points, bands at 17 k-points, cell with vacuum) on 16 vCPUs (Intel Xeon), summing to 9.1 min.", "HSE06 single point with band energies (68 atoms, 12 k-points, bands at 4 k-points): 58 s on 32 vCPUs (Intel Xeon).", "HSE06 single point, 3 runs (136 atoms, cell with vacuum): from 69 s (2 k-points) to 3.5 min (4 k-points) on 16 vCPUs (Intel Xeon), summing to 6.8 min.", "Together these used 26 vCPU-hours.", "These runs were for 3 cuts of its faces together."]}}